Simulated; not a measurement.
{"formula": "C6H4Cl2N2NiS", "space_group": "Pmma", "property": "orbital make-up of the electronic states", "method": {"name": "r²SCAN+rVV10, with Löwdin's projections of the states", "program": "our DFT code", "known_error": "In our tests on 61 crystals, our DFT code and VASP agreed within 0.05 eV on a centre and 1 point on a share nine times in ten, but another choice of orbitals often changes a share by 10 to 60% of itself, and typically moves a centre by 0.1 eV, or by 0.3 for an early metal's d and 0.7 for a metal's p."}, "notes": ["Our DFT code projects the states on free atoms' orbitals, made orthogonal by Löwdin's method, and our own script averages over energy, so counts and shares are approximate.", "A shell's centre is the mean energy of the middle 80% of its filled states, over all its element's atoms, and its marks are the means around their 10% and 90% points. Its count includes its share of the bonds, so a formally empty shell has one too.", "Energies are from the valence-band top, and states are counted down to −12 eV. A shell may have gaps between its marks, so its centre is a mean and needn't be a level. Weight in a distant band can pull a mark far out, and the centre too.", "The shares of the highest filled and the lowest empty state are means over any states that are degenerate with them. Those within 0.3 eV can differ, since a flatter band nearby can outweigh that state.", "The rest of the states lies in shells that aren't named, such as most elements' outer s, or in no orbital, as between the atoms. Most metals' empty p shells aren't projected on, so their neighbours' counts and shares take in part of that weight.", "The remaining notes are on the crystal's structure and ground state.", "Without a U, the gap in r²SCAN+rVV10 of a compound with moments on an open d shell can be several times too narrow.", "r²SCAN+rVV10 can choose the wrong magnetic order, or give one to a crystal that really has none."], "caution": "Some of these results are doubtful; see the notes after them.", "values": {"filled_shells": {"Ni 3d": {"electrons_per_atom": 8.3, "centre_eV": -1.97, "lower_mark_eV": -4.3, "upper_mark_eV": -0.6}, "C 2p": {"electrons_per_atom": 2.8, "centre_eV": -5.09, "lower_mark_eV": -10.0, "upper_mark_eV": -1.1}, "N 2p": {"electrons_per_atom": 3.6, "centre_eV": -5.24, "lower_mark_eV": -9.7, "upper_mark_eV": -1.9}, "H 1s": {"electrons_per_atom": 0.7, "centre_eV": -5.85, "lower_mark_eV": -9.9, "upper_mark_eV": -3.3}, "S 3p": {"electrons_per_atom": 3.1, "centre_eV": -4.77, "lower_mark_eV": -8.9, "upper_mark_eV": -1.2}, "Cl 3p": {"electrons_per_atom": 5.6, "centre_eV": -2.28, "lower_mark_eV": -4.3, "upper_mark_eV": -0.7}}, "shares_within_0.3_eV_of_the_valence_band_top_percent": {"C 2p": 67, "N 2p": 15, "Cl 3p": 9, "Ni 3d": 7, "the rest": 1}, "shares_within_0.3_eV_of_the_conduction_band_bottom_percent": {"N 2p": 39, "C 2p": 30, "S 3p": 23, "Ni 3d": 3, "Cl 3p": 2, "the rest": 3}, "shares_of_the_highest_filled_state_percent": {"C 2p": 64, "N 2p": 15, "Cl 3p": 12, "Ni 3d": 9, "the rest": 1}, "shares_of_the_lowest_empty_state_percent": {"N 2p": 38, "C 2p": 30, "S 3p": 22, "Ni 3d": 4, "Cl 3p": 3, "the rest": 4}}, "structure": {"cell": {"a": 12.598, "b": 3.53, "c": 8.707}, "sites": [["Ni", "2a", 0, 0, 0], ["C", "4i", 0.1361, 0, 0.3741], ["C", "4i", 0.1929, 0, 0.2347], ["C", "4i", 0.1937, 0, 0.5074], ["N", "4i", 0.1527, 0, 0.0908], ["H", "4i", 0.0505, 0, 0.3731], ["H", "4i", 0.1525, 0, 0.6166], ["S", "2e", 0.25, 0, 0.9691], ["Cl", "4j", 0.0516, 0.5, 0.8269]], "relaxed_in": "r²SCAN+rVV10", "starting_structure": "a measured one from the Crystallography Open Database"}, "ground_state": {"method": "r²SCAN+rVV10", "program": "our DFT code", "energy_above_hull_meV_per_atom": 249, "magnetic_order": "antiferromagnetic"}, "notes_on_the_results": {"notes": ["What a shell has below the lowest energy that is counted, as in the 2s bands of N, O and F, is left out, so its count can be short. That limit may run through a band here, so the marks and centres of C 2p may depend on it."]}, "run_times": {"this_property": ["Our DFT code, r²SCAN+rVV10 single point with density of states (32 atoms, 63 k-points, 560-point k-mesh for the density of states, spin-polarised): 98 s on 16 vCPUs (AMD EPYC)."]}}